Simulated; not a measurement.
{"formula": "YRh2Ir", "space_group": "R-3m", "property": "electric field gradients and quadrupole couplings", "method": {"name": "r²SCAN", "program": "dft", "known_error": "These runs use's own PAW data, which differ from the ground state's."}, "notes": ["The gradients are for atoms at rest. Vzz is the tensor's principal value of largest size. A coupling is the size of eQVzz/h, for the isotope's tabulated quadrupole moment Q (Stone, IAEA, INDC(NDS)-0833, 2021). A site's number counts its element's sites in the structure's order.", "Spin–orbit coupling is left out, which can move the gradients at and beside Ir. In our tests it moved some heavy elements' by next to nothing, and Bi's in Bi₂Se₃ by over half."], "caution": "Some of these results are doubtful; see the notes after them.", "values": {"sites": {"Y1": {"Vzz_1e21_V_per_m2": 10.1, "asymmetry": 0.0}, "Y2": {"Vzz_1e21_V_per_m2": 2.7, "asymmetry": 0.0}, "Rh": {"Vzz_1e21_V_per_m2": -3.08, "asymmetry": 0.29}, "Ir1": {"Vzz_1e21_V_per_m2": -13.5, "asymmetry": 0.0, "Vzz_axis": "along c", "isotope": "191Ir", "quadrupole_coupling_size_MHz": 266, "highest_NQR_line_MHz": 133}, "Ir2": {"Vzz_1e21_V_per_m2": -0.24, "asymmetry": 0.0, "Vzz_axis": "along c", "isotope": "191Ir", "quadrupole_coupling_size_MHz": 4.64, "highest_NQR_line_MHz": 2.32}}}, "structure": {"cell": {"a": 5.236, "c": 26.167}, "sites": [["Y", "3a", 0, 0, 0], ["Y", "6c", 0, 0, 0.1387], ["Rh", "18h", 0.1655, 0.8345, 0.4152], ["Ir", "3b", 0, 0, 0.5], ["Ir", "6c", 0, 0, 0.3325]], "relaxed_in": "r²SCAN", "starting_structure": "a calculated one from the Alexandria database"}, "ground_state": {"method": "r²SCAN", "program": "dft", "energy_above_hull_meV_per_atom": 54, "magnetic_order": "none"}, "notes_on_the_results": {"notes": ["By Löwdin's projections in the DFT code, Ir1's d orbitals hold 7.99 electrons, and dxy + dx²−y² − (dxz + dyz)/2 − dz² is +0.23, with z along the axis of Vzz; Ir2's d orbitals hold 7.99 electrons, and dxy + dx²−y² − (dxz + dyz)/2 − dz² is +0.38, with z along the axis of Vzz. These counts move charge from anions to cations, so they compare only between sites with like neighbours, and to about 0.03 electron. A positive imbalance makes Vzz more positive, but uneven p orbitals, which aren't counted, often outweigh it.", "The gradient at Ir1 and Ir2 is less sure than the known error says.", "At Y1, Y2 and Rh, a coarser mesh of k-points may change the gradient by up to a quarter, or by 0.04 × 10²¹ V/m² where it is small."]}, "run_times": {"this_property": ["r²SCAN single point with electric field gradients (12 atoms, 864 k-points): 38 s on 4 vCPUs (Intel Xeon).", "r²SCAN single point with electric field gradients on a coarser k-mesh as a check (12 atoms, 500 k-points): 52 s on 4 vCPUs (Intel Xeon).", "r²SCAN single point (12 atoms, 500 k-points): 19 s on 4 vCPUs (AMD EPYC).", "Together these used 7.3 vCPU-minutes."]}}